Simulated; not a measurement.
{"formula": "Sc2Ti3Zn2", "space_group": "R3m", "property": "magnetic moments under pressure", "method": {"name": "r²SCAN, from cells of slightly less and more volume with the shape and atoms relaxed, at 0 K", "program": "dft", "known_error": "In our tests of r²SCAN on three strongly magnetic metals, the net moment's fall with pressure was within 12% of the measured one in two of them, but three times too small in YFe₂, and in 29 crystals whose d ln m/d ln V was 1 or more, another meta-GGA found no magnetic order in half, and typically differed by a factor of two in the rest."}, "caution": "The crystal's structure or ground state is in some doubt; see the notes after the results.", "values": {"log_moment_slope_with_log_volume": 13.2, "hydrostatic_bulk_modulus_GPa": 90.2}, "structure": {"cell": {"a": 4.611, "c": 20.491}, "sites": [["Sc", "3a", 0, 0, 0], ["Sc", "3a", 0, 0, 0.4344], ["Ti", "3a", 0, 0, 0.1698], ["Ti", "3a", 0, 0, 0.5744], ["Ti", "3a", 0, 0, 0.8465], ["Zn", "3a", 0, 0, 0.2954], ["Zn", "3a", 0, 0, 0.7129]], "relaxed_in": "r²SCAN", "starting_structure": "a calculated one from the Open Quantum Materials Database"}, "ground_state": {"method": "r²SCAN", "program": "dft", "energy_above_hull_meV_per_atom": 78, "magnetic_order": "ferrimagnetic", "kind_of_order_is_decided_in_this_method": false}, "notes_on_the_results": {"notes": ["With 2% less and more volume (steps of 0.02 in ln V), and the shape and atoms relaxed, in the same magnetic order, the pressure changes by +1.88 and −1.73 GPa, which is a bulk modulus of 90.2 GPa. Each 1% of volume changes a by 0.34% and c by 0.32%.", "The integral of the spin density's size, which is 0.17 μB per atom, changes by −28.12% when squeezed and by +24.73% when stretched, so d ln m/d ln V is 13.21. The net moment changes by −0.045 and +0.036 μB per formula unit.", "The remaining notes are on the crystal's structure and ground state.", "DFT often gives a metal weak moments that the real one lacks, so this one's may not be real."]}, "run_times": {"this_property": ["r²SCAN relaxation in a fixed cell, 5 runs (7 atoms, 864 k-points, spin-polarised): from 52 s (3 steps) to 1.8 min (2 steps) on 16 vCPUs (Intel Xeon), summing to 6.0 min."]}}